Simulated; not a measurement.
{"formula": "PrPdSb", "space_group": "P6_3/mmc", "property": "plasma frequency and Fermi velocity", "method": {"name": "r²SCAN", "program": "Our DFT code and BoltzTraP2 26.3.1", "known_error": "In our tests on 28 metals, its plasma frequencies missed the measured ones by 13% in the median and were mostly too high, most of all in the magnets Fe and FeSn, at 1.7 and 2.6 times the measured."}, "notes": ["BoltzTraP2 interpolated the bands from 120 irreducible k-points. The sums over the Fermi surface are at 300 K, without spin–orbit coupling. The plasma frequency is Drude's, unscreened. All electrons are taken to have one mean free path λ, which isn't calculated. Correlations that make electrons heavier are left out.", "The remaining notes are on the crystal's structure and ground state.", "A real form can lie above another if it is made at high pressure or temperature. DFT can also misrank two forms, as r²SCAN puts rutile above anatase, and hcp Co above bcc.", "Pr is calculated as trivalent, with its 4f electrons held in the core, so their moment and levels are left out. Its PAW file is pslibrary's, regenerated with an added f projector that was set by agreement with VASP.", "The ground state's values with spin–orbit coupling are our DFT code's without it, plus the changes that VASP finds in r²SCAN, since our DFT code can't add it with our PAW files that hold 4f electrons in the core."], "values": {"plasma_frequency_eV": 1.75, "rms_fermi_velocity_1e5_m_per_s": 2.71, "resistivity_times_mean_free_path_1e-16_ohm_m2": 64.2, "lowest_plasma_frequency_eV": 1.17, "highest_plasma_frequency_eV": 1.98, "resistivity_times_mean_free_path_along_best_axis_1e-16_ohm_m2": 53.0, "resistivity_times_mean_free_path_along_worst_axis_1e-16_ohm_m2": 111}, "structure": {"cell": {"a": 4.597, "c": 8.149}, "sites": [["Pr", "2a", 0, 0, 0], ["Pd", "2c", "1/3", "2/3", 0.25], ["Sb", "2d", "1/3", "2/3", 0.75]], "relaxed_in": "r²SCAN", "starting_structure": "a calculated one from the Materials Project"}, "ground_state": {"method": "r²SCAN", "program": "our DFT code", "energy_above_hull_meV_per_atom": 16, "magnetic_order_without_4f_moments": "none"}, "notes_on_the_results": {"notes": ["The plasma frequency is 1.98 eV in the ab plane and 1.17 along c, with a root mean square of 1.75. On their own k-mesh, these sums have 0.40 states per eV and atom at the Fermi level.", "The resistivity times λ is 53.0 × 10⁻¹⁶ Ω m² in the ab plane and 111 along c, with a harmonic mean of 64.2.", "The remaining notes are on the crystal's structure and ground state.", "The crystal lies 16 meV per atom above another structure of this formula, one built by analogy with a form of PrPdBi, in space group F-43m."]}, "run_times": {"this_property": ["Our DFT code, r²SCAN single point with band energies, 2 runs (6 atoms, 405 k-points): 17 s (bands at 56 k-points) and 19 s (bands at 120 k-points) on 4 vCPUs (AMD EPYC).", "Our DFT code, r²SCAN single point with band energies (6 atoms, 405 k-points, bands at 320 k-points): 9 s on 16 vCPUs (AMD EPYC).", "BoltzTraP2, band interpolation and Boltzmann transport, 2 runs (6 atoms, 6 bands): 6 s (56 irreducible k-points) and 6 s (120 irreducible k-points) on 4 vCPUs (AMD EPYC).", "Together these used 5.6 vCPU-minutes."]}}